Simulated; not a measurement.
{"formula": "C14H38N4NiO10", "space_group": "P-1", "property": "band gap and magnetic moments under pressure", "method": {"name": "r²SCAN+rVV10, from cells of slightly less and more volume with the shape and atoms relaxed, at 0 K", "program": "dft", "known_error": "In our tests of r²SCAN on nine mostly stiff crystals without moments, the gap's dE/d ln V was on average 1.0 eV from the measured one and its dE/dP 7 meV per GPa, though a soft crystal's error per GPa can be many times that, and those tests say nothing of a magnet's slopes."}, "notes": ["Its molecules, chains or layers are only weakly bound to one another, so the modulus, and any slope per GPa, is rough.", "The remaining notes are on the crystal's structure and ground state.", "Without a U, the gap in r²SCAN+rVV10 of a compound with moments on an open d shell can be several times too narrow.", "r²SCAN+rVV10 can choose the wrong magnetic order, or give one to a crystal that really has none."], "caution": "The crystal's structure or ground state is in some doubt; see the notes after the results.", "structure": {"cell": {"a": 6.904, "b": 8.768, "c": 9.155, "alpha": 73.03, "beta": 79.16, "gamma": 83.8}, "sites": [["N", "2i", 0.0163, 0.0218, 0.2163], ["N", "2i", 0.0965, 0.7625, 0.0512], ["H", "2i", 0.0399, 0.0948, 0.544], ["H", "2i", 0.0665, 0.7866, 0.6792], ["H", "2i", 0.0317, 0.6395, 0.4442], ["H", "2i", 0.1011, 0.3239, 0.048], ["H", "2i", 0.0927, 0.5403, 0.2228], ["H", "2i", 0.1356, 0.3458, 0.7835], ["H", "2i", 0.1436, 0.5917, 0.9212], ["H", "2i", 0.161, 0.0332, 0.2209], ["H", "2i", 0.2076, 0.1272, 0.6529], ["H", "2i", 0.224, 0.7467, 0.3162], ["H", "2i", 0.2469, 0.7642, 0.0406], ["H", "2i", 0.2545, 0.8532, 0.7474], ["H", "2i", 0.3608, 0.1427, 0.9522], ["H", "2i", 0.4409, 0.9129, 0.3928], ["H", "2i", 0.4294, 0.0974, 0.3531], ["H", "2i", 0.4561, 0.3192, 0.0807], ["H", "2i", 0.4003, 0.0217, 0.851], ["H", "2i", 0.4591, 0.3763, 0.6577], ["H", "2i", 0.4848, 0.4001, 0.9028], ["Ni", "1a", 0, 0, 0], ["C", "2i", 0.0236, 0.6618, 0.2071], ["C", "2i", 0.0515, 0.1161, 0.6544], ["C", "2i", 0.0551, 0.7021, 0.9269], ["C", "2i", 0.0656, 0.7296, 0.3328], ["C", "2i", 0.0981, 0.8289, 0.7736], ["C", "2i", 0.4814, 0.376, 0.3596], ["C", "2i", 0.4907, 0.4918, 0.5756], ["O", "2i", 0.3013, 0.0581, 0.9274], ["O", "2i", 0.4165, 0.0087, 0.3098], ["O", "2i", 0.467, 0.2953, 0.9809], ["O", "2i", 0.4704, 0.2355, 0.4462], ["O", "2i", 0.4674, 0.4163, 0.2172]], "relaxed_in": "r²SCAN+rVV10", "starting_structure": "a measured one from the Crystallography Open Database"}, "values": {"gap_slope_with_pressure_meV_per_GPa": -203, "gap_slope_with_log_volume_eV": 3.54, "least_direct_gap_slope_with_log_volume_eV": 3.52, "log_moment_slope_with_log_volume": null, "hydrostatic_bulk_modulus_GPa": 17.4}, "ground_state": {"method": "r²SCAN+rVV10", "program": "dft", "energy_above_hull_meV_per_atom": 85, "band_gap_eV": 1.25, "magnetic_order": "ferromagnetic", "kind_of_order_is_decided_in_this_method": false}, "notes_on_the_results": {"notes": ["With 2% less and more volume (steps of 0.02 in ln V), and the shape and atoms relaxed, in the same magnetic order, the pressure changes by +0.37 and −0.32 GPa, which is a bulk modulus of 17.4 GPa. Each 1% of volume changes a by 0.22%, b by 0.18% and c by 0.47%, and the angles too.", "The r²SCAN+rVV10 gap changes by −68 meV when squeezed and by +73 meV when stretched, so dE/d ln V is 3.54 eV and dE/dP is −203.1 meV per GPa.", "The least direct gap changes by −68 meV when squeezed and by +73 meV when stretched, so its dE/d ln V is 3.52 eV and its dE/dP is −201.6 meV per GPa.", "The moments are too weak for a slope, at 0.032 μB per atom. From the squeezed cell to the stretched one, the integral of the spin density's size is 0.032, 0.032 and 0.032 μB per atom.", "The remaining notes are on the crystal's structure and ground state.", "The magnetic order is undecided, since the lowest states are too close to rank with confidence."]}, "run_times": {"this_property": ["r²SCAN+rVV10 relaxation in a fixed cell, 11 runs (67 atoms, 90 k-points, spin-polarised): from 86 s (3 steps) to 6.4 min (8 steps) on 16 vCPUs (Intel Xeon), summing to 41 min.", "r²SCAN+rVV10 single point with band energies, 3 runs (67 atoms, 90 k-points, spin-polarised): from 69 s (bands at 47 k-points) to 86 s (bands at 46 k-points) on 16 vCPUs (Intel Xeon), summing to 4.0 min.", "Together these used 12 vCPU-hours."]}}